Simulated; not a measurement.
{"formula": "LaSc2Fe9", "space_group": "R-3m", "property": "relaxed structure and formation energy", "method": {"name": "r²SCAN", "program": "dft", "known_error": "On magnetic metals in our tests, it missed measured formation enthalpies by 0.08 eV per atom and volumes by 2% on average. Its competing phases and elements may have used any of our builds. Put on one zero, their energies agreed within 0.13 meV per atom in nine of ten, but about one magnetic run in fifty ended in another state."}, "notes": ["A learned potential took the relaxation's first steps, and DFT finished it. No distortion of lower symmetry was looked for, except any that an order of spins or orbitals brings, so the crystal may be unstable against one.", "The hull is built from a list of measured and predicted phases of these elements, in the same method. Most of those were relaxed by a learned potential and then loosely by DFT, which in a few left the potential's cell as it was.", "In our tests the cohesive energies of 22 transition metals missed by 0.4 eV per atom on average, and a compound carries its elements' errors in proportion.", "The states at the Fermi level are averaged over about 0.1 eV.", "A label such as Fe1 counts that element's sites, in the structure's order.", "Our list of phases has no other structure of this formula, so none was compared.", "r²SCAN puts the magnetic metals Cr, Fe and Co too low in energy beside many of their compounds, so one that has been made can seem unstable, most of all where that element is among its competing phases. In our tests, the formation energies of CoSb, Co₂P, Zr₂Co, HfCo₂, FeGe, FeSi and Cr₃Si lay about 0.1 to 0.2 eV per atom above measured ones, but those of Pt's alloys with Cr or Fe (CrPt₃, FePt, FePt₃ and Fe₃Pt) lay about as far below.", "r²SCAN can give a metal moments that are too large, or that the real one lacks, and can choose the wrong order."], "values": {"formation_energy_eV_per_atom": -0.016, "energy_above_hull_meV_per_atom": 69, "cohesive_energy_eV_per_atom": 4.51, "band_gap_eV": 0.0, "states_at_fermi_level_per_eV_per_atom": 0.64, "unenhanced_sommerfeld_coefficient_mJ_per_K2_per_mol_of_atoms": 1.52, "density_g_per_cm3": 6.74, "volume_Å3_per_atom": 15.02, "magnetic_order": "ferrimagnetic", "kind_of_order_is_decided_in_this_method": true, "net_moment_μB_per_formula_unit": 19.03, "dimensions_of_bonding": 3, "is_polar": false, "nearest_neighbours_Å": {"Fe–Fe": 2.46, "Sc–Fe": 2.9, "La–Fe": 2.92}, "neighbours": {"La": "18 Fe (6 at 2.92 and 12 at 3.28 Å) and 2 Sc at 3.51 Å", "Sc": "12 Fe (6 at 2.90, 3 at 2.92 and 3 at 2.97 Å), 3 Sc at 3.12 Å and 1 La at 3.51 Å", "Fe1": "6 Fe at 2.46 Å and 6 Sc at 2.97 Å [icosahedron]", "Fe2": "9 Fe (3 at 2.54, 3 at 2.56 and 3 at 2.92 Å) and 3 La at 2.92 Å", "Fe3": "7 Fe at 2.46 to 2.56 Å, 3 Sc (2 at 2.90 and 1 at 2.92 Å) and 2 La at 3.28 Å [icosahedron]"}, "lowest_mixture_of_other_formulas": [{"formula": "Sc6Fe23", "space_group": "Fm-3m", "share_of_atoms": 0.806, "formation_energy_eV_per_atom": -0.105, "structure_is_by_analogy": true}, {"formula": "Fe", "share_of_atoms": 0.111}, {"formula": "La", "share_of_atoms": 0.083}], "energy_above_that_mixture_meV_per_atom": 69}, "structure": {"cell": {"a": 5.061, "c": 24.374}, "sites": [["La", "3a", 0, 0, 0], ["Sc", "6c", 0, 0, 0.1442], ["Fe", "3b", 0, 0, 0.5], ["Fe", "6c", 0, 0, 0.333], ["Fe", "18h", 0.1665, 0.8335, 0.2477]], "relaxed_in": "r²SCAN", "before_relaxation": {"source": "a guess, made by putting other elements into a known structure and scaling its cell", "space_group": "R-3m", "cell": {"a": 4.992, "c": 24.177}, "sites": [["La", "3a", 0, 0, 0], ["Sc", "6c", 0, 0, 0.1419], ["Fe", "3b", 0, 0, 0.5], ["Fe", "6c", 0, 0, 0.3356], ["Fe", "18h", 0.1633, 0.8367, 0.2478]]}}, "notes_on_the_results": {"notes": ["The formation energy is relative to double hcp La, hcp Sc (ferromagnetic in r²SCAN, unlike the real metal; the moments lower that metal by about 40 meV per Sc atom) and ferromagnetic bcc Fe."]}, "run_times": {"relaxation_and_ground_state": ["The learned potential PET-OMat, first guess at the structure, which DFT may not use (12 atoms): 8 s on 4 vCPUs (AMD EPYC).", "r²SCAN single point, 3 runs (12 atoms, spin-polarised): from 32 s (64 k-points) to 75 s (256 k-points, light settings) on 4 vCPUs (Intel Xeon), summing to 3.0 min.", "r²SCAN relaxation, 4 runs (spin-polarised): from 15 s (12 atoms, 256 k-points, 6 steps) to 26 s (12 atoms, 242 k-points, 5 steps) on 16 vCPUs, summing to 79 s.", "r²SCAN single point, 12 runs (12 atoms, 256 k-points, light settings): from 16 s to 66 s (spin-polarised) on 4 vCPUs (Intel Xeon), summing to 8.0 min.", "r²SCAN single point, 9 runs (spin-polarised): from 9 s (24 atoms, 128 k-points, light settings) to 93 s (24 atoms, 256 k-points) on 16 vCPUs, summing to 3.5 min.", "r²SCAN single point with band energies (12 atoms, 500 k-points, bands at 150 k-points, spin-polarised): 40 s on 16 vCPUs (Intel Xeon).", "Together these used 2.2 vCPU-hours."]}}